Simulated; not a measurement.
{"formula": "Ga4As3P", "space_group": "P-43m", "property": "barrier to an ion's migration", "of": {"ion": "Ga", "charge": 3, "mechanism": "interstitial", "path": "the easiest"}, "method": {"name": "r²SCAN in a supercell, on paths from nudged elastic bands in the learned potential PET-MAD", "program": "The DFT code, with UPET 0.3.1 and ASE 3.30 for the paths", "known_error": "For insulators' own interstitials we have compared only four barriers with measurements, and plain r²SCAN was 0.2 to 0.4 eV too low for F in three fluorites, and 0.06 for Ag in AgBr."}, "notes": ["The remaining notes are on the crystal's structure and ground state.", "The gap in r²SCAN is typically 20 to 30% too narrow, by our tests."], "caution": "Some of these results are doubtful; see the notes after them.", "values": {"barrier_eV": null}, "structure": {"cell": {"a": 5.611}, "sites": [["Ga", "4e", 0.2457, 0.2457, 0.2457], ["As", "3c", 0, 0.5, 0.5], ["P", "1a", 0, 0, 0]], "relaxed_in": "r²SCAN", "starting_structure": "an ordered model of a disordered alloy, made by putting other elements into a structure from the Materials Project or the Crystallography Open Database and relaxing it with the learned potential PET-OMat"}, "ground_state": {"method": "r²SCAN", "program": "dft", "energy_above_hull_meV_per_atom": 5, "magnetic_order": "none"}, "notes_on_the_results": {"notes": ["No barrier is given, since with the charge of Ga as a simple ion, the supercell of one of the interstitial's forms has an empty level that is no higher than the top of the crystal's valence band, so the interstitial wouldn't keep that charge in r²SCAN.", "The search ran in the learned potential PET-MAD, in a supercell of 64 atoms that repeats every 11.2 Å, with the crystal's lattice held. The interstitial is made by adding Ga³⁺, against a uniform background charge. A real interstitial may take a lower charge than that.", "As the potential relaxes it in this supercell, without DFT, the interstitial can rest in several forms. Form A is at (0.50, 0.50, 0.50), with 4 Ga at 2.62 Å and 6 As at 2.86 Å. Form B, which is 0.15 eV higher, is at (0.25, 0.25, 0.75), with 1 P at 2.45 Å and 3 As at 2.52 Å. Form C, which is 0.16 eV higher, is at (0.00, 0.00, 0.50), with 2 P at 2.83 to 2.87 Å, 4 As at 2.88 Å and 4 Ga at 2.57 Å. In r²SCAN, form B is the lowest, and form A is 0.48 eV higher.", "Energies are counted from the interstitial's lowest form, and the potential's values, in the same supercell, are in brackets. Those, and the lengths of the hops, come from structures that the potential relaxed and DFT didn't. The interstitial's hop calculated in r²SCAN is one from form B to form C, of 2.41 Å along ⟨111⟩, with its saddle at 0.80 eV (0.85).", "The potential's own energies, on structures that it relaxed and DFT didn't, give 0.85 eV in this supercell. Taken as they stand, DFT's give a path in all three directions at 0.80 eV. That figure fails a check, so it may be far off, and doesn't count as a value.", "In the supercell the potential has 0.85 eV for the saddle that limits its own easiest path, and on the same structures, with no atom moved, a second potential, PET-OMat, has 1.25 eV."]}, "run_times": {"this_property": ["The learned potential PET-MAD, relaxations and nudged elastic bands for an interstitial's hops (65 atoms, at least 3 paths, minima and saddles relaxed again with 257 atoms): 1.7 min on 16 vCPUs (Intel Xeon).", "The learned potential PET-MAD, finite-difference Hessian to precondition DFT's steps, 3 runs (65 atoms): 53 to 56 s each on 4 vCPUs (AMD EPYC), summing to 2.8 min.", "r²SCAN single point, 10 runs (65 atoms, 1 k-point, charged cell): 26 to 68 s each on 4 vCPUs, summing to 6.5 min.", "Together these used 65 vCPU-minutes."]}}